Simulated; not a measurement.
{"what": "The passage of one Ca atom through graphene with a Stone–Wales defect.", "series": ["Metals through graphene with a Stone–Wales defect (the metal changes)", "Ca through openings in graphene (the opening changes)", "Ca through sheets with a Stone–Wales defect (the sheet changes)"], "method": "Plane-wave PAW DFT in our DFT code, with a smooth cutoff about 390 eV, Gaussian smearing of 0.05 eV, a dipole correction and a search for lower electronic states at each minimum and top. Structures, and every value that names no other method, are from r²SCAN+rVV10 on a shifted 2×2 k-mesh, at its own lattice constant. The values of HSE06+rVV10, rev-vdW-DF2, RPBE are single points at those structures, and not their own minima or saddles. HSE06's rVV10 has our DFT code's own fitted damping. RPBE has no dispersion. Each value under energies includes the change that r²SCAN+rVV10 gave on a shifted 4×4 k-mesh. The periodic cell is neutral, with one guest, and the sheet free-standing, with no substrate, metal film or field. Energies are static, with no zero-point or thermal terms, and with collinear spin and no spin–orbit coupling.", "search": "The learned potential PET-MAD-S 1.6 proposed the structures: it dropped the atom on up to ten spots of each face (or of one, where they're alike) and put it at 16 random places in the sheet, all within 2.5 Å of the defect's middle, and relaxed 14 ways through, of which 1 had its minima relaxed in DFT. The minima and tops given here were then relaxed in r²SCAN+rVV10, with every atom free and the cell fixed, the tops by a climbing elastic band. The atom was also dropped into the widest channel in r²SCAN+rVV10 itself. The path is the lowest over all those hops, which may be joined through copies by symmetry. Hops that looked far lower than the highest weren't climbed. No path was tried on which the atom stays behind in place of one of the sheet's, so a lower route may exist.", "lab_check": "The barriers are unchecked, as we found no measured one for a metal's passage through a known opening. Against related measurements, mostly on supported sheets or bulk crystals, r²SCAN+rVV10 missed two of our marks. Taking a top under the free atom's energy plus 0.3 eV as passable, it gave 4 of 5 reported outcomes (3 of them inferred with DFT's help), but not the only one that was blocked, Au at bilayer silica. For K on graphene it gave a binding 46% (0.46 eV) stronger, and a height just over 7% lower, than those on graphite, against marks of 25% and 7%. It met our marks on 6 bond lengths in graphene's holes (1.2% off on average; 4 are EXAFS fits of N-doped carbon powders) and on adatoms' sites and magnetism (5 of 6 right, but not Co's site).", "known_errors": "The search can miss a lower path or minimum. A second one, with other random starts and twice the effort, moved 5 of 58 random cases' barriers by over 0.1 eV: one down by 0.4 eV (53%), and four up by 8 to 14%. Another learned potential led DFT to a barrier over 0.1 eV lower in 2 of 27 (by 4 to 5%), and to such a deeper minimum in 1 of 28 (by 7% of its binding). Cells about twice as large moved 10 barriers by 0.05 eV on average (1.5% of their mean, but 45% of the smallest), and their binding energies by up to 7%, though the cases that depend most on the k-mesh weren't among them. In 4 cases VASP, on the same structures, differed by up to 0.02 eV in the barrier (at most 8%) and up to 0.13 eV in the binding energy (29% of that one).", "definitions": "A minimum counts if the guest has pulled none of the sheet's atoms from its place and lies within 3.3 Å of the defect's axis, or else only where no other was found. A landing is the lowest such one that an atom dropped from that side relaxed into, which can lie within the sheet, or at which the proposed paths stopped at over 0.5 Å from the middle on that side, if the way from there has the same top. A barrier is the path's top over that landing, so it leaves out the energy to get away again afterwards. The binding energy is the free atom's and the empty sheet's, less that of the deepest minimum that counts, which needn't lie on the path. A height is over the sheet's middle plane, as that lies about the atom. The solid metal is fcc Ca.", "empty_sheet": {"cell": "C72", "unstrained_lattice_constant_A": 2.455, "faces_are_alike": true, "widest_straight_channel_radius_to_the_nuclei_A": 1.5, "buckling_A": 1.22, "cell_moment_muB": {"r²SCAN+rVV10": 0.0, "HSE06+rVV10": 0.0, "rev-vdW-DF2": 0.0, "RPBE": 0.0}, "work_function_of_the_upper_face_eV": 4.31, "about": "This is the lowest form that was found from starts near the plain cut. One whose atoms have hopped to other sites could be lower.", "largest_move_as_the_opening_relaxed_A": 0.65}, "free_atom_moment_muB": {"r²SCAN+rVV10": 0.0, "HSE06+rVV10": 0.0, "rev-vdW-DF2": 0.0, "RPBE": 0.0}, "energies": {"barrier_from_above_eV": {"r²SCAN+rVV10": 8.07, "HSE06+rVV10": 8.63, "rev-vdW-DF2": 7.75, "RPBE": 7.7}, "binding_energy_eV": {"r²SCAN+rVV10": 2.33, "HSE06+rVV10": 2.03, "rev-vdW-DF2": 2.0, "RPBE": 1.44}, "top_over_the_free_atom_eV": {"r²SCAN+rVV10": 5.74, "HSE06+rVV10": 6.59, "rev-vdW-DF2": 5.75, "RPBE": 6.26}, "deepest_minimum_over_the_solid_metal_eV": {"r²SCAN+rVV10": -0.1}, "top_over_the_solid_metal_eV": {"r²SCAN+rVV10": 7.98}, "deepest_minimum_over_an_adatom_on_the_perfect_sheet_eV": {"r²SCAN+rVV10": -1.14, "HSE06+rVV10": -1.13, "rev-vdW-DF2": -1.09, "RPBE": -1.08}, "top_over_an_adatom_on_the_perfect_sheet_eV": {"r²SCAN+rVV10": 6.93, "HSE06+rVV10": 7.5, "rev-vdW-DF2": 6.67, "RPBE": 6.62}}, "agreement": {"barrier_from_above": "The 4 functionals span 0.93 eV (12% of r²SCAN+rVV10's value), and agree on the sign.", "binding_energy": "The 4 functionals span 0.89 eV (38% of r²SCAN+rVV10's value), and agree on the sign.", "top_over_the_free_atom": "The 4 functionals span 0.85 eV (15% of r²SCAN+rVV10's value), and agree on the sign."}, "rates": {"about": "log₁₀ of the passages a second of an atom at the upper landing, by Arrhenius's law with an assumed, and not calculated, attempt frequency of 10¹³ per second. It leaves out getting away on the far side, and the atom's leaving by easier ways.", "at_100_C": {"r²SCAN+rVV10": -96.0, "HSE06+rVV10": -103.6, "rev-vdW-DF2": -91.7, "RPBE": -91.0, "spread_in_decades": 12.6}, "at_400_C": {"r²SCAN+rVV10": -47.4, "HSE06+rVV10": -51.6, "rev-vdW-DF2": -45.0, "RPBE": -44.6, "spread_in_decades": 7.0}}, "landing_from_above": {"height_A": 1.9, "nearest_neighbours_A": {"C": [2.33, 2.34, 2.6, 2.6, 2.63, 2.63]}, "guest_hirshfeld_moment_muB": 0.0, "guest_bader_charge_e": 1.44, "largest_move_of_a_sheet_atom_A": 1.01, "cell_moment_muB": {"r²SCAN+rVV10": 0.0, "HSE06+rVV10": 0.0, "rev-vdW-DF2": 0.0, "RPBE": 0.0}, "work_function_of_the_upper_face_eV": 3.22}, "top_of_the_path": {"height_A": -0.26, "nearest_neighbours_A": {"C": [2.13, 2.15, 2.22, 2.29, 2.37, 2.42, 2.51, 2.57]}, "guest_hirshfeld_moment_muB": 0.06, "guest_bader_charge_e": 1.39, "sheet_bonds_opened": ["C–C from 1.47 to 3.72 Å", "C–C from 1.47 to 4.10 Å"], "largest_move_of_a_sheet_atom_A": 3.05, "cell_moment_muB": {"r²SCAN+rVV10": 0.0, "HSE06+rVV10": 0.0, "rev-vdW-DF2": 0.0, "RPBE": 0.0}, "work_function_of_the_upper_face_eV": 4.36, "energy_of_bending_the_sheet_alone_eV": 9.25}, "path": {"about": "From above to below, in r²SCAN+rVV10, without the finer mesh. Energies count from the landing from above, and the images' include the smearing's entropy.", "steps": [{"minimum_eV": 0.0, "height_A": 1.9, "nearest_neighbours_A": {"C": [2.33, 2.34, 2.6, 2.6, 2.63, 2.63]}}, {"hop": "climbed", "top_eV": 8.1, "images_height_A": [1.9, 1.68, 1.68, -0.26, -1.89, -1.88, -1.98, -1.95, -1.91], "images_eV": [0.0, 4.89, 4.94, 8.13, 4.33, 4.33, 2.8, 0.27, 0.15], "images_cell_moment_muB": [0, 0, 0, 0, 0, 0, 0, 0, 0]}, {"minimum_eV": 0.15, "height_A": -1.91, "nearest_neighbours_A": {"C": [2.42, 2.42, 2.48, 2.5, 2.51, 2.69]}}, {"hop": "not climbed, as it looked far lower than the highest"}, {"minimum_eV": 0.0, "height_A": -1.9, "nearest_neighbours_A": {"C": [2.33, 2.34, 2.6, 2.6, 2.63, 2.63]}}], "crosses_this_far_from_the_axis_A": 0.3}, "structures": {"about": "Cartesian positions in Å, from r²SCAN+rVV10, of the guest and of 24 of the sheet's atoms about its way.", "cell": [[14.728, 0.0, 0.0], [-7.364, 12.755, 0.0], [0.0, 0.0, 14.0]], "empty": ["C -0.31 -0.54 -0.22", "C 0.31 0.54 0.22", "C -1.68 2.41 0.21", "C -0.36 1.84 0.38", "C -1.77 3.87 0.25", "C 1.77 -3.87 -0.25", "C 0.36 -1.84 -0.38", "C 1.68 -2.41 -0.21", "C 1.77 0.61 0.38", "C 2.93 -0.25 0.21", "C 0.72 2.67 0.61", "C 1.95 1.96 0.61", "C 0.66 4.04 0.56", "C 2.92 -1.69 0.00", "C 4.24 0.40 0.25", "C 3.17 2.60 0.56", "C -4.24 -0.40 -0.25", "C -3.17 -2.60 -0.55", "C -2.93 0.25 -0.21", "C -1.77 -0.61 -0.38", "C -2.92 1.69 0.00", "C -0.66 -4.04 -0.55", "C -1.95 -1.96 -0.61", "C -0.72 -2.67 -0.61"], "landing_from_above": ["Ca -0.04 -0.07 1.41", "C -0.35 -0.60 -0.84", "C 0.36 0.62 -0.79", "C -1.69 2.43 -0.34", "C -0.33 1.83 -0.37", "C -1.77 3.86 -0.13", "C 1.77 -3.86 -0.18", "C 0.33 -1.83 -0.45", "C 1.70 -2.43 -0.38", "C 1.75 0.63 -0.37", "C 2.95 -0.25 -0.34", "C 0.71 2.63 0.13", "C 1.93 1.93 0.13", "C 0.64 4.00 0.31", "C 2.94 -1.70 -0.38", "C 4.23 0.40 -0.13", "C 3.14 2.55 0.31", "C -4.23 -0.40 -0.18", "C -3.14 -2.56 0.21", "C -2.95 0.25 -0.38", "C -1.75 -0.63 -0.46", "C -2.94 1.70 -0.38", "C -0.65 -4.00 0.21", "C -1.93 -1.94 0.02", "C -0.71 -2.64 0.02"], "top_of_the_path": ["Ca -0.10 0.23 -0.91", "C 0.99 -1.21 -2.20", "C 1.67 -0.14 -2.43", "C -1.87 2.53 0.36", "C -0.63 1.93 0.26", "C -1.89 3.95 0.31", "C 1.82 -3.91 -0.20", "C 0.61 -2.07 -1.18", "C 1.85 -2.57 -0.59", "C 2.15 0.55 -1.19", "C 3.13 -0.30 -0.57", "C 0.56 2.53 -0.16", "C 1.87 1.83 -0.54", "C 0.58 3.94 0.03", "C 3.05 -1.77 -0.47", "C 4.28 0.38 -0.11", "C 3.05 2.51 -0.12", "C -4.37 -0.35 0.27", "C -3.14 -2.49 -0.03", "C -3.15 0.35 0.19", "C -2.06 -0.38 -0.24", "C -3.10 1.79 0.37", "C -0.66 -3.89 -0.23", "C -1.94 -1.77 -0.34", "C -0.69 -2.53 -0.64"]}, "run_times": ["relaxation with r²SCAN+rVV10 in our DFT code (2 atoms): 4 s on 8 vCPUs (AMD EPYC).", "starting structures, relaxed by the learned potential PET-MAD-S 1.6 (72 atoms): 119 s on 4 vCPUs (AMD EPYC).", "r²SCAN+rVV10 relaxations in our DFT code, with searches for lower electronic states, 11 runs (72 to 73 atoms): 77 to 291 s each on 16 vCPUs (AMD EPYC).", "a search for resting places and paths, by the learned potential PET-MAD-S 1.6 (73 atoms): 2,113 s on 8 vCPUs (AMD EPYC).", "r²SCAN+rVV10 climbing elastic band in our DFT code, with a search for lower electronic states at its top (73 atoms): 1,918 s on 16 vCPUs (AMD EPYC).", "single points in our DFT code, with searches for lower electronic states, by r²SCAN+rVV10, rev-vdW-DF2, RPBE, 4 runs (1 to 73 atoms): 96 to 456 s each on 16 vCPUs (AMD EPYC, Intel Xeon).", "HSE06+rVV10 single point in our DFT code, started from r²SCAN+rVV10's, with searches for lower electronic states, 2 runs (73 atoms): 28 to 37 s each on one H100.", "single points in our DFT code, with searches for lower electronic states, by r²SCAN+rVV10 (72 atoms): 866 s on 16 vCPUs (Intel Xeon).", "HSE06+rVV10 single point in our DFT code, started from r²SCAN+rVV10's, with searches for lower electronic states, 2 runs (1 to 72 atoms): 13 to 31 s each on one H200.", "r²SCAN+rVV10 relaxation of the solid metal in our DFT code (1 atoms): 36 s on 8 vCPUs (AMD EPYC)."]}